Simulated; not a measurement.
{"defect": "interstitial O", "place": "3.4 Å inside the electrode from interface 1", "stack": "amorphous HfO₂ between W(110) electrodes with 6.2 more O per nm²", "series": ["Interstitial O, in a stack of amorphous HfO₂ between W(110) electrodes with 6.2 more O per nm², by its depth", "Interstitial O inside the electrode, for amorphous HfO₂ between electrodes, by the electrode"], "model": "The clean cell has 250 atoms and an area of 114 Å², with sides of 10.4 and 11.0 Å. It repeats the electrode and the oxide with no vacuum, so it's a shorted capacitor with two interfaces, whose outer planes of metal are 19.9 Å apart. The electrode is 5 atomic planes of bcc W(110). It has r²SCAN's lattice. The oxide has 7 O atoms beyond its formula for each interface. So thin a glass lies partly in layers along the electrodes. The learned potential PET-MAD melted the oxide and cooled it over 19 ps to its bulk's density, with springs that kept the electrode whole and the layers from mixing. r²SCAN took the lowest of 3 such stacks, tried 28 local disturbances on it (none of the last round lowered it by over 0.06 eV), and relaxed its atoms and period. It is one model, and a real interface has many structures. A barrier comes from a straight line through the oxide's inner potentials, extended towards the metal, though in a glass they can bend. ", "method": "Plane-wave PAW DFT, with waves that fade out about a cutoff of 510 eV and end at 561, a shifted 2×2×1 k-mesh and 0.2 eV of Gaussian smearing, extrapolated to none. The meta-GGA r²SCAN relaxed all the atoms. The screened hybrid HSE06, the meta-GGA LAK and the GGA PBEsol are single points on its structures. Each functional's last run had a search for lower electronic states, and a free spin unless a note says otherwise. A hybrid gives the oxide the widest gap of these, and is the least suited to the metal. The learned potential PET-MAD tried it in 14 voids of this region, and relaxed 23 more starts around the best. r²SCAN relaxed 5 of the resulting forms. Before r²SCAN's lowest form was chosen, another learned potential relaxed 64 distortions of the best so far, and r²SCAN relaxed 3 of the new forms that it gave. The lattice is the clean stack's. Every formation energy includes r²SCAN's step to a 4×4×1 mesh, which is +0.04 eV. The oxide's band edges are its bulk's in the same functional, lined up by the potential at its inner atoms. A glass's lie in the tails of its bands. The cell is neutral, so any charge on the defect comes from the electrodes, whose Fermi level sets it. Every value is for this cell's 8.8 × 10¹³ defects per cm², with no correction to a lone defect. Inside the oxide that density favours smaller charges, lowers a positive defect's levels and raises a negative one's. No value has vibrations or temperature.", "known_errors": "Against 10 measured barriers for electrons, in stacks with stoichiometric interfaces, HSE06 was 1.34 eV off on average (42% of their size), mostly too low. That failed our check, as it did no better between like cases than predicting no change. Against 8 measured barriers for electrons, in stacks with oxidised interfaces, HSE06 was 0.80 eV off on average (25% of their size), mostly too low. That failed our check, as it did no better between like cases than predicting no change. A defect's shift of the barrier had the measured sign in 9 of 9 cases in HSE06, as a median over sites, though 7 of those medians were under 0.1 eV. No formation energy or size of a shift was checked. Where this model's barriers differ from a real gate's, a defect inside the oxide can take another charge there, and its energy differs by about its charge times that. In r²SCAN, doubling the cell's area (at one k-point) lowered the formation energies of charged defects inside the oxide by 0.07 to 0.21 eV in HfO₂ (four cases, averaging 3.5% of their mean size) and by 0.4 to 0.5 eV in SiO₂ (three, 23%). It moved two in amorphous Al₂O₃ by −0.1 and +0.7 eV, the second of which had rebuilt the small cell's glass, and two at an interface by up to 0.06 eV. A harder search, from other random starts, agreed within 0.02 eV in 22 of 23 sampled cases, and lowered one O vacancy in a glass by 1.4 eV (23%). Both used only PET-MAD. Further starts from another learned potential lowered 5 of 50 cases by over 0.1 eV, by a median of 0.4 eV (19%) and up to 4.8, and the method says whether this case had those. No search annealed, so a lower form can still be missed, above all in a glass.", "notes": ["In r²SCAN the bonding also changed over 5 Å from the defect (W78–O241), which is particular to this model, and the bands' shifts include that dipole."], "conventions": "A formation energy exchanges atoms with O₂ molecules. Edges and peaks count from the Fermi level, and the near atoms' places from the defect, with z rising through the oxide from interface 1 to 2. The barrier runs from the Fermi level to the oxide's conduction edge. The bands' shift fades towards a far electrode because the two are shorted. The barrier's shift follows that of the bands back to the nearer interface, and a positive one raises the electrode's effective work function.", "formation_energy_eV": {"HSE06": 0.58, "LAK": 0.49, "r²SCAN": 0.08, "PBEsol": -0.14}, "shift_of_that_barrier_eV": {"HSE06": -0.04, "LAK": -0.03, "r²SCAN": -0.03, "PBEsol": -0.02}, "agreement_of_the_functionals": {"formation_energy": "opposite signs, with a spread of 0.72 eV, or 223% of its mean size", "shift_of_the_barrier": "within 0.02 eV of zero in some, with a spread of 0.02 eV"}, "relaxed_structure": {"r²SCAN": {"bonds_angstrom": {"O251": {"W62": 1.98, "W43": 1.99, "W47": 2.1, "W42": 2.17, "W55": 2.33, "W58": 2.48}}, "new_bonds_between_host_atoms_angstrom": {"W74–O141": 2.65}, "broken_bonds_angstrom": {"W43–W62": 3.93, "W78–O241": 2.81}, "largest_move_of_a_host_atom_angstrom": {"within 5 Å": 0.45, "beyond": 0.26}, "near_atoms_angstrom": {"O251": [0.0, 0.0, 0.0], "W62": [0.78, -0.79, 1.64], "W43": [-0.91, 1.23, -1.28], "W47": [-0.57, -1.71, -1.07], "W42": [1.85, 0.37, -1.07], "W55": [-2.01, 0.0, 1.18], "W58": [0.43, 2.09, 1.26], "W46": [2.11, -2.39, -1.03], "W30": [0.62, -0.62, -3.31], "W59": [-1.75, -2.76, 1.2], "W40": [-3.21, -0.98, -1.1], "W57": [3.06, 1.41, 1.14], "W38": [1.6, 3.11, -1.09], "W75": [-0.84, 0.96, 3.46], "W51": [-2.24, 2.73], "W64": [0.92, -3.4, 1.3], "W61": [3.32, -1.35, 1.16]}}}, "other_minima_without_the_electronic_search": {"r²SCAN": [{"eV_higher": 0.16, "bonded_to": "six W"}, {"eV_higher": 0.23, "bonded_to": "five W"}, {"eV_higher": 0.29, "bonded_to": "four W"}, {"eV_higher": 0.44, "bonded_to": "five W"}, {"eV_higher": 0.55, "bonded_to": "five W"}]}, "electrons": {"HSE06": {"oxide_edges_nearest_the_defect_in_the_clean_stack_eV": {"valence": -4.11}, "bader_charges": {"O251": -1.37, "W62": 0.27, "W43": 0.2, "W47": 0.25, "W42": 0.21, "W55": 0.17, "W58": 0.12}, "their_changes_from_the_clean_stack": {"W62": 0.26, "W43": 0.18, "W47": 0.23, "W42": 0.2, "W55": 0.15, "W58": 0.08}, "spin_on_the_near_atoms_muB": 0.0, "shift_of_the_oxide's_bands_eV_by_distance_from_that_interface": {"4 Å": -0.03, "7 Å": -0.02, "10 Å": -0.02, "13 Å": -0.01, "16 Å": 0.0}}, "LAK": {"oxide_edges_nearest_the_defect_in_the_clean_stack_eV": {"valence": -3.47}, "bader_charges": {"O251": -1.37, "W62": 0.28, "W43": 0.2, "W47": 0.24, "W42": 0.2, "W55": 0.15, "W58": 0.12}, "their_changes_from_the_clean_stack": {"W62": 0.27, "W43": 0.17, "W47": 0.22, "W42": 0.18, "W55": 0.13, "W58": 0.07}, "spin_on_the_near_atoms_muB": 0.0, "shift_of_the_oxide's_bands_eV_by_distance_from_that_interface": {"4 Å": -0.02, "7 Å": -0.02, "10 Å": -0.02, "13 Å": -0.01, "16 Å": 0.0}}, "r²SCAN": {"oxide_edges_nearest_the_defect_in_the_clean_stack_eV": {"valence": -3.37}, "bader_charges": {"O251": -1.34, "W62": 0.27, "W43": 0.2, "W47": 0.23, "W42": 0.2, "W55": 0.15, "W58": 0.12}, "their_changes_from_the_clean_stack": {"W62": 0.26, "W43": 0.17, "W47": 0.22, "W42": 0.18, "W55": 0.14, "W58": 0.07}, "spin_on_the_near_atoms_muB": 0.0, "shift_of_the_oxide's_bands_eV_by_distance_from_that_interface": {"4 Å": -0.02, "7 Å": -0.01, "10 Å": -0.02, "13 Å": 0.0, "16 Å": 0.0}}, "PBEsol": {"oxide_edges_nearest_the_defect_in_the_clean_stack_eV": {"valence": -3.04}, "bader_charges": {"O251": -1.29, "W62": 0.25, "W43": 0.21, "W47": 0.23, "W42": 0.2, "W55": 0.15, "W58": 0.11}, "their_changes_from_the_clean_stack": {"W62": 0.25, "W43": 0.18, "W47": 0.22, "W42": 0.19, "W55": 0.14, "W58": 0.08}, "spin_on_the_near_atoms_muB": 0.0, "shift_of_the_oxide's_bands_eV_by_distance_from_that_interface": {"4 Å": -0.02, "7 Å": -0.01, "10 Å": -0.01, "13 Å": 0.0, "16 Å": 0.0}}}, "run_times": ["survey of an interstitial's places with the learned potential PET-MAD (251 atoms): 118 s on 16 vCPUs (AMD EPYC).", "search of the defect's forms with the learned potential PET-MAD (251 atoms): 427 s on 16 vCPUs (AMD EPYC).", "relaxation with r²SCAN, 10 runs (250 to 251 atoms): 175 to 1,103 s each on 16 vCPUs (AMD EPYC, Intel Xeon).", "single point with r²SCAN, 4 runs (250 to 251 atoms): 482 to 1,359 s each on 32 vCPUs (AMD EPYC, Intel Xeon).", "relaxations with a learned potential, and not DFT (251 atoms): 10 s on one shared H100.", "single point with HSE06 (250 atoms): 222 s on one H100.", "single point with HSE06 (251 atoms): 219 s on one H200.", "single point with LAK, 2 runs (250 to 251 atoms): 974 to 1,740 s each on 32 vCPUs (AMD EPYC).", "single point with PBEsol, 2 runs (250 to 251 atoms): 487 to 795 s each on 32 vCPUs (AMD EPYC)."]}